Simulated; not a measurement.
{"formula": "CrRuRhGa", "space_group": "F-43m", "property": "relaxed structure and formation energy", "method": {"name": "r²SCAN", "program": "dft", "known_error": "On magnetic metals in our tests, it missed measured formation enthalpies by 0.08 eV per atom and volumes by 2% on average. Its competing phases and elements may have used any of our builds. Put on one zero, their energies agreed within 0.13 meV per atom in nine of ten, but about one magnetic run in fifty ended in another state."}, "notes": ["A learned potential took the relaxation's first steps, and DFT finished it. No distortion of lower symmetry was looked for, except any that an order of spins or orbitals brings, so the crystal may be unstable against one.", "The hull is built from a list of measured and predicted phases of these elements, in the same method. Most of those were relaxed by a learned potential and then loosely by DFT, which in a few left the potential's cell as it was.", "In our tests the cohesive energies of 22 transition metals missed by 0.4 eV per atom on average, and a compound carries its elements' errors in proportion.", "Our list of phases has no other structure of this formula, so none was compared.", "r²SCAN puts the magnetic metals Cr, Fe and Co too low in energy beside many of their compounds, so one that has been made can seem unstable, most of all where that element is among its competing phases. In our tests, the formation energies of CoSb, Co₂P, Zr₂Co, HfCo₂, FeGe, FeSi and Cr₃Si lay about 0.1 to 0.2 eV per atom above measured ones, but those of Pt's alloys with Cr or Fe (CrPt₃, FePt, FePt₃ and Fe₃Pt) lay about as far below.", "r²SCAN can give a metal moments that are too large, or that the real one lacks, and can choose the wrong order."], "caution": "Some of these results are doubtful; see the notes after them.", "values": {"formation_energy_eV_per_atom": -0.404, "energy_above_hull_meV_per_atom": 0, "cohesive_energy_eV_per_atom": 4.92, "band_gap_eV": 0.0, "states_at_fermi_level_per_eV_per_atom": 0.02, "unenhanced_sommerfeld_coefficient_mJ_per_K2_per_mol_of_atoms": 0.06, "density_g_per_cm3": 10.12, "volume_Å3_per_atom": 13.37, "magnetic_order": "antiferromagnetic", "kind_of_order_is_decided_in_this_method": true, "net_moment_μB_per_formula_unit": 0.0, "dimensions_of_bonding": 3, "is_polar": false, "nearest_neighbours_Å": {"Cr–Rh": 2.59, "Cr–Ru": 2.59, "Ru–Ga": 2.59}, "neighbours": {"Cr": "4 Ru at 2.59 Å, 4 Rh at 2.59 Å and 6 Ga at 2.99 Å", "Ru": "4 Cr at 2.59 Å, 4 Ga at 2.59 Å and 6 Rh at 2.99 Å", "Rh": "4 Cr at 2.59 Å, 4 Ga at 2.59 Å and 6 Ru at 2.99 Å", "Ga": "4 Ru at 2.59 Å, 4 Rh at 2.59 Å and 6 Cr at 2.99 Å"}, "lowest_mixture_of_other_formulas": [{"formula": "CrRh4Ga3", "space_group": "R-3m", "share_of_atoms": 0.286, "formation_energy_eV_per_atom": -0.633, "structure_is_by_analogy": true}, {"formula": "RuRh3Ga4", "space_group": "P4/mmm", "share_of_atoms": 0.286, "formation_energy_eV_per_atom": -0.673, "structure_is_from": "Alexandria"}, {"formula": "Cr", "share_of_atoms": 0.214}, {"formula": "Ru", "share_of_atoms": 0.214}], "energy_above_that_mixture_meV_per_atom": -31}, "structure": {"cell": {"a": 5.98}, "sites": [["Cr", "4a", 0, 0, 0], ["Ru", "4c", 0.25, 0.25, 0.25], ["Rh", "4d", 0.75, 0.75, 0.75], ["Ga", "4b", 0.5, 0.5, 0.5]], "relaxed_in": "r²SCAN", "before_relaxation": {"source": "a calculated one from the Alexandria database", "space_group": "F-43m", "cell": {"a": 6.029}, "sites": [["Cr", "4a", 0, 0, 0], ["Ru", "4c", 0.25, 0.25, 0.25], ["Rh", "4d", 0.75, 0.75, 0.75], ["Ga", "4b", 0.5, 0.5, 0.5]]}}, "notes_on_the_results": {"notes": ["The states at the Fermi level are averaged over about 0.1 eV. Its bands overlap so little that this average may be what gives it most of them, so they and the Sommerfeld coefficient are only rough.", "The formation energy is relative to antiferromagnetic bcc Cr, hcp Ru, fcc Rh and α-Ga.", "Any gap is under 0.05 eV, as the valence and conduction bands touch or nearly do."]}, "run_times": {"relaxation_and_ground_state": ["The learned potential PET-OMat, first guess at the structure, which DFT may not use (4 atoms): 5 s on 4 vCPUs (AMD EPYC).", "r²SCAN single point, 2 runs (4 atoms, spin-polarised): 10 s (6×6×6 k-mesh) and 15 s (9×9×9 k-mesh, light settings) on 4 vCPUs (AMD EPYC).", "r²SCAN relaxation (4 atoms, 9×9×9 k-mesh, spin-polarised, 4 steps): 11 s on 4 vCPUs (AMD EPYC).", "r²SCAN relaxation, 3 runs (spin-polarised, 4 steps): from 16 s (4 atoms, 16×16×16 k-mesh) to 80 s (16 atoms, 1,024 k-points) on 16 vCPUs (AMD EPYC), summing to 2.1 min.", "r²SCAN single point, 6 runs (light settings): from 5 s (4 atoms, 9×9×9 k-mesh) to 20 s (8 atoms, 512 k-points, spin-polarised) on 4 vCPUs (AMD EPYC), summing to 79 s.", "r²SCAN single point, 4 runs (spin-polarised): from 10 s (16 atoms, 256 k-points, light settings) to 45 s (16 atoms, 1,024 k-points) on 16 vCPUs (AMD EPYC), summing to 90 s.", "r²SCAN single point with band energies, 3 runs (16 atoms, 1,024 k-points, spin-polarised): from 51 s (bands at 10 k-points) to 1.9 min (bands at 302 k-points) on 16 vCPUs (AMD EPYC), summing to 3.8 min.", "Together these used 2.1 vCPU-hours."]}}